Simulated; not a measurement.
{"material": "PdCoO₂ on GaSb(110)", "family": "semiconductors under one contact", "design": {"semiconductor": "GaSb", "face": "(110)", "contact": "PdCoO2"}, "name": "PdCoO₂ on GaSb(110)", "semiconductor": "GaSb", "semiconductor_face": "(110)", "contact": "PdCoO2", "contact_structure": "delafossite", "contact_space_group": "R-3m", "spin": "none, so any magnetic order is left out", "terminating_element": null, "segregated_element": null, "method": "Periodic cells of alternating semiconductor and contact, each with two interfaces and its own orientation of the contact, which takes the strain. The learned potential PET-MAD chose each cell's endings and arrangement. Our DFT code then relaxed all but the semiconductor's middle in r²SCAN (PAW, 480 eV). A barrier joins r²SCAN's Fermi level to the bulk's HSE06 band edges through the electrostatic potential in that middle, with spin–orbit coupling in the valence edge. It and the interface energy are means of the cell's two interfaces. The interface energy is against the bulk semiconductor and the strained contact, whose strain energy is the learned potential's, at the chemical potentials given, which are in the middle of any range that is left free, and against the pure element for any added atoms. That with no reservoir has each cell at the potentials that favour it least, of those that the two crystals allow. A relaxation has settled once its forces are under 0.12 eV/Å and the next step promises under 0.03 eV, or once they are under 0.35 eV/Å and two steps have gained under 0.03 eV.", "check_against_measurements": {"summary": "The calculated electron barriers were compared with 84 published values, for cleanly laid metals and a few silicides on 16 semiconductors, and their difference between two semiconductors under one contact was 0.42 eV off (root mean square), or 0.38 eV without two partly finished cases. Diamond, SiC, GaN and ZnO were then set aside, as their barriers had been 0.6 to 1.2 eV off in separate checks of changing the contact, and on the other eleven it was 0.30 eV off, against 0.58 eV for predicting none, with barriers that were 0.16 eV too low on average, and nearly 0.4 eV on ZnS, ZnTe and CdTe. The difference between two contacts on one III–V crystal was worse than predicting none, and so was that between two nitrides or other such compounds on Si or Ge. On Ge, counting a later comparison, six of the seven contacts that were calculated under 0.35 eV measure 0.49 to 0.60. The ordered alloys, InAs, GaSb, AlSb, AlP, BP, BAs, BeTe, CdSe, the polar faces of CdS, compound contacts on any of these but Si and Ge, hole barriers, interface energies and the effect of changing the face are unchecked.", "properties": {"electron barrier": {"bar": "missed, with an error in a change of 0.42 eV, against a bar of 0.40 and 1.50 for predicting no change, once two partly finished cases are counted", "least_change_taken_as_resolved": "0.45 eV"}}, "failed": {"a barrier's change between two contacts on one III–V crystal": "an error in a change of 0.22 eV, against a bar of 0.40 and 0.17 for predicting no change", "a barrier's change between two nitrides or other such compounds on Si or Ge": "an error in a change of 0.36 eV, against a bar of 0.40 and 0.26 for predicting no change"}}, "notes": ["every interface is clean and at 0 K; the search lets the outer 3 to 4 Å of each crystal mix, which for a reactive metal can take up most or all of the contact, as that may be only 11 Å thick", "the search is short and can miss the lowest arrangement, and the barriers have no image lowering or band bending", "the k-mesh is shifted to leave out the zone's centre, so states at a band's very edge aren't sampled; a negative barrier means that the Fermi level lies in the band, and its size is rough", "VASP supplied the band edges' small steps from the k-mesh to the true extrema, and the spin–orbit shift"], "caution": "Some of these results are doubtful; see the notes after them.", "electron_barrier_eV": 0.6, "hole_barrier_eV": -0.06, "hse06_band_gap_eV": 0.54, "interface_energy_J_per_m2": -1.71, "interface_energy_with_no_reservoir_J_per_m2": 0.35, "values_are": "means over the cells", "cells_without_a_result": 0, "barrier_standard_error_eV": 0.08, "barrier_standard_error_is": "from the 0.14 eV by which such a contact's cells usually scatter", "chemical_potentials_against_the_elements_eV": {"Ga": -0.23, "Sb": -0.23, "Pd": -1.44, "Co": -1.44, "O": -0.72}, "cells": [{"contact_face": "(0001)", "contact_strains_percent": [2.3, 0.2], "area_angstrom2": 106.4, "formula": "Co45Ga52O93Pd30Sb48", "electron_barrier_eV": 0.45, "hole_barrier_eV": 0.09, "interface_energy_J_per_m2": -1.58, "rough_electron_barriers_at_the_semiconductors_upper_and_lower_faces_from_the_field_in_its_middle_eV": [0.31, 0.58], "depth_of_the_deepest_atom_whose_bonding_differs_from_the_bulks_angstrom": 4.2, "k_mesh": [4, 2, 1], "largest_force_eV_per_angstrom": 0.056, "relaxation_settled": true, "thickest_mixed_layer_angstrom": 1.4, "contact_atoms": 168, "contact_atoms_over_3.6_angstrom_from_the_semiconductors": 101, "structure_from_the_learned_potential": {"lattice_angstrom": [[-8.672, 0.0, 0.0], [-4.336, -12.264, 0.0], [-0.441, 0.432, 42.815]], "species": ["O", "O", "O", "O", "O", "O", "O", "O", "O", "O", "O", "O", "O", "O", "O", "Co", "Co", "Co", "Co", "Co", "Co", "Co", "Co", "Co", "Co", "Co", "Co", "Co", "Co", "Co", "O", "O", "O", "O", "O", "O", "O", "O", "O", "O", "O", "O", "O", "O", "O", "Ga", "Ga", "Ga", "Ga", "Sb", "Sb", "Sb", "O", "Sb", "Sb", "Ga", "Ga", "Ga", "Sb", "Sb", "Ga", "Ga", "Sb", "Ga", "Sb", "Ga", "Sb", "Sb", "Ga", "Sb", "Sb", "Ga", "Ga", "Sb", "Ga", "Ga", "Sb", "Sb", "Sb", "Sb", "Sb", "Ga", "Ga", "Ga", "Ga", "Sb", "Sb", "Sb", "Sb", "Ga", "Ga", "Ga", "Ga", "Sb", "Sb", "Sb", "Sb", "Ga", "Ga", "Ga", "Ga", "Sb", "Sb", "Sb", "Sb", "Ga", "Ga", "Ga", "Ga", "Sb", "Sb", "Sb", "Sb", "Ga", "Ga", "Ga", "Ga", "Sb", "Sb", "Sb", "Sb", "Ga", "Ga", "Ga", "Ga", "Ga", "Ga", "Sb", "Sb", "Ga", "Sb", "Ga", "Sb", "Ga", "Sb", "Ga", "Ga", "Sb", "Sb", "Sb", "O", "O", "Sb", "Ga", "Ga", "Ga", "Ga", "Ga", "O", "O", "O", "O", "O", "O", "O", "O", "O", "O", "O", "O", "O", "O", "O", "Co", "Co", "Co", "Co", "Co", "Co", "Co", "Co", "Co", "Co", "Co", "Co", "Co", "Co", "Co", "O", "O", "O", "O", "O", "O", "O", "O", "O", "O", "O", "O", "O", "O", "O", "Pd", "Pd", "Pd", "Pd", "Pd", "Pd", "Pd", "Pd", "Pd", "Pd", "Pd", "Pd", "Pd", "Pd", "Pd", "O", "O", "O", "O", "O", "O", "O", "O", "O", "O", "O", "O", "O", "O", "O", "Co", "Co", "Co", "Co", "Co", "Co", "Co", "Co", "Co", "Co", "Co", "Co", "Co", "Co", "Co", "O", "O", "O", "O", "O", "O", "O", "O", "O", "O", "O", "O", "O", "O", "O", "Pd", "Pd", "Pd", "Pd", "Pd", "Pd", "Pd", "Pd", "Pd", "Pd", "Pd", "Pd", "Pd", "Pd", "Pd"], "cartesian_positions_angstrom": [[-6.396, -2.886, -17.779], [-6.404, -7.768, -17.782], [-3.474, -7.774, -17.764], [-4.916, -5.294, -17.759], [-10.759, -10.237, -17.757], [-9.291, -7.755, -17.745], [-4.951, -0.399, -17.735], [-7.862, -0.402, -17.732], [-7.846, -10.241, -17.738], [-7.848, -5.312, -17.719], [-4.962, -10.228, -17.724], [-3.47, -2.848, -17.704], [-9.317, -2.861, -17.696], [-2.044, -5.306, -17.669], [-2.065, -0.396, -17.658], [-4.913, -6.949, -16.892], [-4.963, -2.06, -16.849], [-7.831, -2.064, -16.846], [-9.3, -9.41, -16.853], [-6.377, -4.526, -16.826], [-3.513, -9.404, -16.829], [-10.745, -11.882, -16.817], [-6.412, -9.422, -16.817], [-7.856, -6.954, -16.808], [-3.509, -4.522, -16.754], [-2.061, -2.055, -16.741], [-10.726, -6.937, -16.755], [-7.841, -11.832, -16.741], [-4.971, -11.826, -16.736], [-9.266, -4.531, -16.73], [-7.882, -8.599, -15.902], [-3.526, -6.159, -15.882], [-6.399, -1.323, -15.876], [-4.99, -8.571, -15.866], [-9.264, -6.166, -15.832], [-6.412, -11.014, -15.824], [-5.035, -3.671, -15.822], [-7.723, -3.671, -15.804], [-6.338, -6.219, -15.812], [-10.733, -8.679, -15.802], [-0.557, -1.228, -15.767], [-3.575, -1.226, -15.76], [-9.388, -11.001, -15.77], [-2.06, -3.705, -15.73], [-12.094, -10.998, -15.756], [-10.726, -10.172, -14.601], [-5.644, -7.492, -14.435], [-6.396, -2.901, -14.413], [-2.076, -3.357, -13.859], [-8.774, -1.636, -13.797], [-4.06, -1.642, -13.782], [-7.926, -8.524, -13.672], [-4.35, -7.348, -13.233], [-6.466, -4.556, -12.126], [-10.876, -10.69, -12.013], [-8.419, -6.368, -11.988], [-4.488, -12.028, -11.968], [-4.376, -6.171, -11.876], [-2.03, -4.952, -11.867], [-6.62, -10.435, -11.847], [-8.625, -12.117, -11.844], [-6.527, -3.066, -9.917], [-8.697, -1.48, -9.859], [-2.112, -3.145, -9.865], [-4.307, -1.586, -9.821], [-10.832, -9.103, -9.785], [-8.631, -7.632, -9.657], [-4.361, -7.639, -9.671], [-6.503, -9.165, -9.561], [-10.825, -10.734, -7.648], [-6.509, -4.537, -7.644], [-4.339, -0.046, -7.62], [-8.644, -0.029, -7.609], [-2.172, -4.559, -7.596], [-4.341, -6.087, -7.554], [-8.675, -6.065, -7.531], [-6.494, -10.799, -7.525], [-8.672, -7.665, -5.42], [-4.336, -7.665, -5.42], [-4.336, -1.533, -5.42], [-8.672, -1.533, -5.42], [-6.504, -3.066, -5.42], [-2.168, -3.066, -5.42], [-6.504, -9.198, -5.42], [-10.84, -9.198, -5.42], [-6.504, -4.599, -3.252], [-2.168, -4.599, -3.252], [-6.504, -10.731, -3.252], [-10.84, -10.731, -3.252], [-4.336, 0.0, -3.252], [0.0, 0.0, -3.252], [-4.336, -6.132, -3.252], [-8.672, -6.132, -3.252], [-4.336, -1.533, -1.084], [-8.672, -1.533, -1.084], [-4.336, -7.665, -1.084], [-8.672, -7.665, -1.084], [-6.504, -9.198, -1.084], [-10.84, -9.198, -1.084], [-2.168, -3.066, -1.084], [-6.504, -3.066, -1.084], [-6.504, -10.731, 1.084], [-10.84, -10.731, 1.084], [-2.168, -4.599, 1.084], [-6.504, -4.599, 1.084], [-4.336, -6.132, 1.084], [-8.672, -6.132, 1.084], [0.0, 0.0, 1.084], [-4.336, 0.0, 1.084], [-4.336, -7.665, 3.252], [-8.672, -7.665, 3.252], [-8.672, -1.533, 3.252], [-4.336, -1.533, 3.252], [-2.168, -3.066, 3.252], [-6.504, -3.066, 3.252], [-10.84, -9.198, 3.252], [-6.504, -9.198, 3.252], [-2.168, -4.599, 5.42], [-6.504, -4.599, 5.42], [-10.84, -10.731, 5.42], [-6.504, -10.731, 5.42], [0.0, 0.0, 5.42], [-4.336, 0.0, 5.42], [-8.672, -6.132, 5.42], [-4.336, -6.132, 5.42], [-2.341, -2.869, 7.486], [-6.404, -2.89, 7.5], [-8.707, -1.539, 7.502], [-4.372, -7.789, 7.537], [-10.734, -9.22, 7.643], [-8.59, -7.647, 7.635], [-6.544, -9.336, 7.647], [-4.363, -1.237, 7.743], [-4.646, -6.012, 9.483], [-2.273, -4.777, 9.53], [-8.549, -5.938, 9.66], [-8.668, -0.13, 9.728], [-6.549, -4.18, 9.815], [-10.871, -10.796, 9.874], [-6.413, -10.648, 10.0], [-9.42, -11.888, 10.612], [-8.45, -1.56, 10.793], [-5.391, -8.165, 11.142], [-11.839, -9.372, 11.839], [-7.249, -2.271, 11.896], [-8.179, -6.618, 11.993], [-8.314, -11.444, 12.004], [-2.546, -4.667, 12.062], [-9.732, -5.649, 13.19], [-3.847, -5.599, 13.229], [-6.93, -5.723, 13.225], [-3.907, -0.674, 13.241], [-11.185, -8.191, 13.239], [-3.892, -10.524, 13.242], [-9.628, -10.602, 13.255], [-5.453, -3.173, 13.299], [-6.922, -10.621, 13.269], [-8.278, -8.044, 13.269], [-5.42, -8.099, 13.281], [-6.833, -0.873, 13.27], [-2.492, -3.268, 13.312], [-8.22, -3.177, 13.307], [-1.063, -0.759, 13.349], [-5.393, -4.838, 14.204], [-3.964, -2.403, 14.229], [-12.621, -12.242, 14.228], [-3.93, -7.31, 14.232], [-5.384, -9.772, 14.237], [-1.04, -2.379, 14.263], [-8.278, -4.842, 14.274], [-9.748, -7.324, 14.27], [-9.713, -12.236, 14.276], [-6.802, -12.23, 14.293], [-6.835, -7.303, 14.301], [-8.269, -9.758, 14.296], [-11.145, -9.789, 14.317], [-6.809, -2.419, 14.381], [-2.501, -4.853, 14.43], [-5.358, -6.487, 15.169], [-3.995, -4.026, 15.199], [-3.948, -8.958, 15.179], [-2.494, -1.621, 15.199], [-5.352, -11.392, 15.186], [-8.315, -6.491, 15.205], [-11.155, -11.439, 15.197], [-6.813, -8.96, 15.207], [-6.825, -4.106, 15.216], [-2.514, -6.545, 15.224], [-5.348, -1.587, 15.223], [-9.712, -8.939, 15.217], [-8.295, -11.39, 15.223], [-8.302, -1.572, 15.225], [-9.691, -4.033, 15.249], [-8.294, -6.5, 17.211], [-2.504, -6.522, 17.223], [-9.717, -8.949, 17.213], [-5.371, -6.499, 17.185], [-3.946, -8.958, 17.193], [-11.16, -11.422, 17.199], [-6.821, -8.962, 17.205], [-5.373, -11.402, 17.197], [-8.297, -1.58, 17.218], [-8.283, -11.399, 17.217], [-2.492, -1.608, 17.208], [-9.705, -4.043, 17.236], [-5.361, -1.59, 17.219], [-3.964, -4.037, 17.213], [-6.828, -4.076, 17.215], [-8.282, -6.499, 19.202], [-2.493, -6.496, 19.21], [-9.723, -8.958, 19.203], [-5.385, -6.499, 19.186], [-3.941, -8.957, 19.187], [-11.168, -11.408, 19.199], [-6.834, -8.96, 19.198], [-5.391, -11.412, 19.202], [-8.282, -1.595, 19.213], [-8.274, -11.411, 19.211], [-2.496, -1.597, 19.215], [-9.726, -4.046, 19.227], [-5.382, -1.592, 19.212], [-3.935, -4.044, 19.209], [-6.835, -4.042, 19.206], [-6.833, -5.692, 20.138], [-9.725, -5.693, 20.158], [-8.279, -8.148, 20.139], [-3.943, -5.692, 20.144], [-11.17, -8.147, 20.138], [-9.724, -10.601, 20.144], [-5.388, -8.146, 20.131], [-3.945, -10.6, 20.138], [-6.834, -0.785, 20.146], [-6.833, -10.601, 20.15], [-1.054, -0.787, 20.158], [-8.28, -3.239, 20.156], [-3.941, -0.788, 20.16], [-2.498, -3.239, 20.165], [-5.386, -3.238, 20.148], [-5.389, -4.887, 21.077], [-8.274, -4.887, 21.095], [-6.831, -7.338, 21.068], [-2.5, -4.888, 21.112], [-9.724, -7.343, 21.085], [-8.279, -9.789, 21.086], [-3.946, -7.339, 21.073], [-11.172, -9.791, 21.077], [-9.726, -12.241, 21.09], [-5.387, -9.786, 21.084], [-12.614, -12.24, 21.089], [-6.831, -2.429, 21.081], [-6.832, -12.24, 21.113], [-1.051, -2.429, 21.11], [-3.945, -2.431, 21.105], [-9.723, -7.336, 23.079], [-3.931, -7.342, 23.066], [-11.183, -9.798, 23.065], [-6.84, -7.34, 23.059], [-5.395, -9.795, 23.083], [-12.623, -12.239, 23.086], [-8.28, -9.803, 23.078], [-6.835, -12.234, 23.122], [-1.07, -2.427, 23.11], [-9.727, -12.238, 23.085], [-3.922, -2.421, 23.104], [-2.491, -4.885, 23.118], [-6.833, -2.44, 23.058], [-5.368, -4.874, 23.068], [-8.285, -4.884, 23.092]]}, "structure_relaxed_in_r2scan": {"lattice_angstrom": [[-8.672, 0.0, 0.0], [-4.336, -12.264, 0.0], [-0.432, 0.44, 42.835]], "species": ["O", "O", "O", "O", "O", "O", "O", "O", "O", "O", "O", "O", "O", "O", "O", "Co", "Co", "Co", "Co", "Co", "Co", "Co", "Co", "Co", "Co", "Co", "Co", "Co", "Co", "Co", "O", "O", "O", "O", "O", "O", "O", "O", "O", "O", "O", "O", "O", "O", "O", "Ga", "Ga", "Ga", "Ga", "Sb", "Sb", "Sb", "O", "Sb", "Sb", "Ga", "Ga", "Ga", "Sb", "Sb", "Ga", "Ga", "Sb", "Ga", "Sb", "Ga", "Sb", "Sb", "Ga", "Sb", "Sb", "Ga", "Ga", "Sb", "Ga", "Ga", "Sb", "Sb", "Sb", "Sb", "Sb", "Ga", "Ga", "Ga", "Ga", "Sb", "Sb", "Sb", "Sb", "Ga", "Ga", "Ga", "Ga", "Sb", "Sb", "Sb", "Sb", "Ga", "Ga", "Ga", "Ga", "Sb", "Sb", "Sb", "Sb", "Ga", "Ga", "Ga", "Ga", "Sb", "Sb", "Sb", "Sb", "Ga", "Ga", "Ga", "Ga", "Sb", "Sb", "Sb", "Sb", "Ga", "Ga", "Ga", "Ga", "Ga", "Ga", "Sb", "Sb", "Ga", "Sb", "Ga", "Sb", "Ga", "Sb", "Ga", "Ga", "Sb", "Sb", "Sb", "O", "O", "Sb", "Ga", "Ga", "Ga", "Ga", "Ga", "O", "O", "O", "O", "O", "O", "O", "O", "O", "O", "O", "O", "O", "O", "O", "Co", "Co", "Co", "Co", "Co", "Co", "Co", "Co", "Co", "Co", "Co", "Co", "Co", "Co", "Co", "O", "O", "O", "O", "O", "O", "O", "O", "O", "O", "O", "O", "O", "O", "O", "Pd", "Pd", "Pd", "Pd", "Pd", "Pd", "Pd", "Pd", "Pd", "Pd", "Pd", "Pd", "Pd", "Pd", "Pd", "O", "O", "O", "O", "O", "O", "O", "O", "O", "O", "O", "O", "O", "O", "O", "Co", "Co", "Co", "Co", "Co", "Co", "Co", "Co", "Co", "Co", "Co", "Co", "Co", "Co", "Co", "O", "O", "O", "O", "O", "O", "O", "O", "O", "O", "O", "O", "O", "O", "O", "Pd", "Pd", "Pd", "Pd", "Pd", "Pd", "Pd", "Pd", "Pd", "Pd", "Pd", "Pd", "Pd", "Pd", "Pd"], "cartesian_positions_angstrom": [[-6.398, -2.878, -17.783], [-6.405, -7.769, -17.785], [-3.478, -7.771, -17.773], [-4.914, -5.294, -17.769], [-10.766, -10.234, -17.771], [-9.295, -7.752, -17.761], [-4.95, -0.392, -17.736], [-7.865, -0.396, -17.731], [-7.846, -10.245, -17.752], [-7.851, -5.308, -17.732], [-4.961, -10.229, -17.733], [-3.472, -2.848, -17.7], [-9.316, -2.861, -17.691], [-2.045, -5.301, -17.688], [-2.065, -0.399, -17.662], [-4.914, -6.946, -16.887], [-4.968, -2.051, -16.842], [-7.825, -2.055, -16.839], [-9.3, -9.408, -16.866], [-6.376, -4.522, -16.834], [-3.514, -9.4, -16.83], [-10.746, -11.872, -16.816], [-6.414, -9.421, -16.822], [-7.858, -6.954, -16.818], [-3.511, -4.524, -16.756], [-2.061, -2.05, -16.728], [-10.726, -6.931, -16.765], [-7.837, -11.828, -16.74], [-4.972, -11.821, -16.734], [-9.264, -4.532, -16.732], [-7.892, -8.604, -15.923], [-3.525, -6.156, -15.872], [-6.398, -1.302, -15.875], [-4.99, -8.564, -15.865], [-9.266, -6.167, -15.825], [-6.411, -11.015, -15.819], [-5.052, -3.665, -15.822], [-7.705, -3.665, -15.8], [-6.334, -6.219, -15.816], [-10.733, -8.681, -15.81], [-0.556, -1.228, -15.762], [-3.578, -1.228, -15.756], [-9.397, -10.993, -15.775], [-2.061, -3.7, -15.729], [-12.082, -10.985, -15.75], [-10.705, -10.14, -14.564], [-5.657, -7.508, -14.404], [-6.406, -2.948, -14.363], [-2.08, -3.342, -13.853], [-8.742, -1.654, -13.774], [-4.104, -1.667, -13.764], [-7.954, -8.496, -13.662], [-4.329, -7.376, -13.236], [-6.468, -4.578, -12.106], [-10.877, -10.697, -11.995], [-8.442, -6.372, -12.002], [-4.498, -12.03, -11.944], [-4.371, -6.197, -11.879], [-2.036, -4.965, -11.861], [-6.605, -10.437, -11.849], [-8.606, -12.11, -11.838], [-6.525, -3.071, -9.906], [-8.697, -1.499, -9.852], [-2.116, -3.155, -9.869], [-4.308, -1.591, -9.82], [-10.828, -9.086, -9.778], [-8.625, -7.621, -9.654], [-4.372, -7.65, -9.666], [-6.514, -9.182, -9.558], [-10.826, -10.737, -7.65], [-6.508, -4.542, -7.64], [-4.341, -0.049, -7.622], [-8.647, -0.03, -7.614], [-2.17, -4.561, -7.595], [-4.337, -6.09, -7.558], [-8.675, -6.072, -7.537], [-6.499, -10.805, -7.518], [-8.672, -7.665, -5.42], [-4.336, -7.665, -5.42], [-4.336, -1.533, -5.42], [-8.672, -1.533, -5.42], [-6.504, -3.066, -5.42], [-2.168, -3.066, -5.42], [-6.504, -9.198, -5.42], [-10.84, -9.198, -5.42], [-6.504, -4.599, -3.252], [-2.168, -4.599, -3.252], [-6.504, -10.731, -3.252], [-10.84, -10.731, -3.252], [-4.336, 0.0, -3.252], [0.0, 0.0, -3.252], [-4.336, -6.132, -3.252], [-8.672, -6.132, -3.252], [-4.336, -1.533, -1.084], [-8.672, -1.533, -1.084], [-4.336, -7.665, -1.084], [-8.672, -7.665, -1.084], [-6.504, -9.198, -1.084], [-10.84, -9.198, -1.084], [-2.168, -3.066, -1.084], [-6.504, -3.066, -1.084], [-6.504, -10.731, 1.084], [-10.84, -10.731, 1.084], [-2.168, -4.599, 1.084], [-6.504, -4.599, 1.084], [-4.336, -6.132, 1.084], [-8.672, -6.132, 1.084], [0.0, 0.0, 1.084], [-4.336, 0.0, 1.084], [-4.336, -7.665, 3.252], [-8.672, -7.665, 3.252], [-8.672, -1.533, 3.252], [-4.336, -1.533, 3.252], [-2.168, -3.066, 3.252], [-6.504, -3.066, 3.252], [-10.84, -9.198, 3.252], [-6.504, -9.198, 3.252], [-2.168, -4.599, 5.42], [-6.504, -4.599, 5.42], [-10.84, -10.731, 5.42], [-6.504, -10.731, 5.42], [0.0, 0.0, 5.42], [-4.336, 0.0, 5.42], [-8.672, -6.132, 5.42], [-4.336, -6.132, 5.42], [-2.344, -2.859, 7.463], [-6.394, -2.892, 7.484], [-8.706, -1.548, 7.503], [-4.366, -7.789, 7.565], [-10.714, -9.196, 7.621], [-8.556, -7.648, 7.632], [-6.524, -9.36, 7.659], [-4.361, -1.219, 7.762], [-4.632, -5.997, 9.508], [-2.258, -4.759, 9.515], [-8.539, -5.942, 9.655], [-8.645, -0.17, 9.744], [-6.544, -4.169, 9.818], [-10.874, -10.806, 9.846], [-6.401, -10.7, 10.004], [-9.492, -11.921, 10.654], [-8.412, -1.621, 10.772], [-5.4, -8.161, 11.147], [-11.838, -9.385, 11.81], [-7.208, -2.29, 11.898], [-8.182, -6.631, 11.961], [-8.305, -11.457, 11.967], [-2.548, -4.672, 12.036], [-9.738, -5.65, 13.168], [-3.846, -5.595, 13.217], [-6.94, -5.734, 13.215], [-3.911, -0.668, 13.236], [-11.191, -8.196, 13.22], [-3.896, -10.523, 13.227], [-9.626, -10.606, 13.248], [-5.461, -3.171, 13.29], [-6.933, -10.626, 13.26], [-8.283, -8.049, 13.255], [-5.435, -8.109, 13.266], [-6.833, -0.88, 13.264], [-2.497, -3.274, 13.297], [-8.217, -3.181, 13.3], [-1.068, -0.759, 13.326], [-5.396, -4.84, 14.195], [-3.967, -2.403, 14.225], [-12.627, -12.247, 14.22], [-3.932, -7.313, 14.214], [-5.388, -9.78, 14.229], [-1.039, -2.376, 14.256], [-8.282, -4.845, 14.266], [-9.752, -7.327, 14.257], [-9.712, -12.235, 14.268], [-6.804, -12.231, 14.291], [-6.844, -7.308, 14.294], [-8.272, -9.767, 14.286], [-11.148, -9.791, 14.3], [-6.815, -2.42, 14.382], [-2.501, -4.855, 14.41], [-5.358, -6.485, 15.155], [-3.995, -4.026, 15.201], [-3.953, -8.956, 15.17], [-2.499, -1.624, 15.196], [-5.352, -11.395, 15.186], [-8.325, -6.492, 15.202], [-11.158, -11.44, 15.189], [-6.815, -8.967, 15.2], [-6.824, -4.115, 15.216], [-2.515, -6.549, 15.211], [-5.347, -1.588, 15.224], [-9.715, -8.942, 15.208], [-8.298, -11.394, 15.223], [-8.307, -1.569, 15.23], [-9.692, -4.035, 15.241], [-8.304, -6.497, 17.211], [-2.506, -6.525, 17.219], [-9.718, -8.945, 17.213], [-5.372, -6.495, 17.184], [-3.95, -8.956, 17.19], [-11.162, -11.421, 17.202], [-6.824, -8.962, 17.206], [-5.373, -11.398, 17.203], [-8.302, -1.576, 17.226], [-8.288, -11.395, 17.22], [-2.495, -1.609, 17.213], [-9.704, -4.04, 17.236], [-5.36, -1.587, 17.226], [-3.966, -4.035, 17.215], [-6.832, -4.082, 17.22], [-8.282, -6.498, 19.204], [-2.494, -6.495, 19.209], [-9.722, -8.956, 19.204], [-5.386, -6.498, 19.187], [-3.942, -8.957, 19.191], [-11.169, -11.408, 19.202], [-6.834, -8.959, 19.2], [-5.391, -11.411, 19.207], [-8.283, -1.593, 19.219], [-8.273, -11.41, 19.215], [-2.495, -1.595, 19.22], [-9.726, -4.043, 19.228], [-5.382, -1.59, 19.217], [-3.935, -4.041, 19.214], [-6.835, -4.042, 19.211], [-6.832, -5.691, 20.144], [-9.723, -5.69, 20.16], [-8.277, -8.145, 20.145], [-3.942, -5.69, 20.148], [-11.17, -8.145, 20.142], [-9.723, -10.599, 20.149], [-5.387, -8.144, 20.136], [-3.943, -10.598, 20.144], [-6.833, -0.782, 20.155], [-6.831, -10.598, 20.156], [-1.052, -0.785, 20.167], [-8.279, -3.236, 20.163], [-3.939, -0.785, 20.168], [-2.496, -3.236, 20.172], [-5.385, -3.236, 20.156], [-5.387, -4.884, 21.086], [-8.274, -4.885, 21.102], [-6.83, -7.335, 21.077], [-2.499, -4.885, 21.116], [-9.724, -7.34, 21.09], [-8.278, -9.787, 21.093], [-3.945, -7.337, 21.08], [-11.171, -9.788, 21.082], [-9.725, -12.238, 21.102], [-5.386, -9.784, 21.092], [-12.614, -12.237, 21.102], [-6.831, -2.427, 21.09], [-6.831, -12.238, 21.122], [-1.05, -2.426, 21.122], [-3.943, -2.428, 21.116], [-9.723, -7.327, 23.086], [-3.93, -7.337, 23.076], [-11.187, -9.792, 23.075], [-6.837, -7.334, 23.074], [-5.39, -9.79, 23.095], [-12.621, -12.232, 23.104], [-8.277, -9.799, 23.088], [-6.832, -12.23, 23.137], [-1.067, -2.417, 23.13], [-9.725, -12.229, 23.102], [-3.919, -2.413, 23.123], [-2.488, -4.876, 23.126], [-6.831, -2.43, 23.075], [-5.363, -4.866, 23.079], [-8.284, -4.875, 23.102]]}}, {"contact_face": "(0001)", "contact_strains_percent": [5.8, -0.8], "area_angstrom2": 79.8, "formula": "Co32Ga39O68Pd22Sb37", "electron_barrier_eV": 0.7, "hole_barrier_eV": -0.16, "interface_energy_J_per_m2": -1.84, "rough_electron_barriers_at_the_semiconductors_upper_and_lower_faces_from_the_field_in_its_middle_eV": [0.62, 0.78], "depth_of_the_deepest_atom_whose_bonding_differs_from_the_bulks_angstrom": 4.2, "k_mesh": [4, 4, 1], "largest_force_eV_per_angstrom": 0.06, "relaxation_settled": true, "thickest_mixed_layer_angstrom": 3.2, "contact_atoms": 122, "contact_atoms_over_3.6_angstrom_from_the_semiconductors": 68, "structure_from_the_learned_potential": {"lattice_angstrom": [[4.336, 6.132, 0.0], [-8.672, 6.132, 0.0], [1.889, -1.407, 42.191]], "species": ["O", "O", "O", "O", "O", "O", "O", "O", "O", "O", "O", "Co", "Co", "Co", "Co", "Co", "Co", "Co", "Co", "Co", "Co", "Co", "O", "O", "O", "O", "O", "O", "O", "O", "O", "O", "O", "Ga", "Ga", "Ga", "Ga", "Sb", "Ga", "O", "Sb", "Sb", "Sb", "Sb", "Ga", "Sb", "Sb", "Ga", "Sb", "Ga", "Ga", "Sb", "Sb", "Sb", "Ga", "Ga", "Ga", "Sb", "Sb", "Sb", "Ga", "Ga", "Ga", "Sb", "Sb", "Sb", "Ga", "Ga", "Ga", "Sb", "Sb", "Sb", "Ga", "Ga", "Ga", "Sb", "Sb", "Sb", "Ga", "Ga", "Ga", "Sb", "Sb", "Sb", "Ga", "Ga", "Ga", "Ga", "Sb", "Ga", "Sb", "Sb", "Ga", "Ga", "Sb", "Ga", "Sb", "Ga", "Sb", "Sb", "Ga", "Ga", "Sb", "Sb", "O", "Sb", "Sb", "Ga", "Ga", "Ga", "O", "O", "O", "O", "O", "O", "O", "O", "O", "O", "O", "Ga", "Co", "Co", "Co", "Co", "Co", "Co", "Co", "Co", "Co", "Co", "O", "O", "O", "O", "O", "O", "O", "O", "O", "O", "O", "Pd", "Pd", "Pd", "Pd", "Pd", "Pd", "Pd", "Pd", "Pd", "Pd", "Pd", "O", "O", "O", "O", "O", "O", "O", "O", "O", "O", "O", "Co", "Co", "Co", "Co", "Co", "Co", "Co", "Co", "Co", "Co", "Co", "O", "O", "O", "O", "O", "O", "O", "O", "O", "O", "O", "Pd", "Pd", "Pd", "Pd", "Pd", "Pd", "Pd", "Pd", "Pd", "Pd", "Pd"], "cartesian_positions_angstrom": [[-2.938, 7.248, -15.141], [-5.767, 6.701, -15.124], [-8.516, 6.107, -15.088], [-1.796, 2.228, -15.068], [-3.764, 4.424, -15.078], [-4.961, 9.468, -15.071], [-0.966, 5.01, -15.059], [0.967, 2.812, -15.05], [-0.207, 7.838, -15.049], [-2.167, 10.045, -15.051], [1.747, 5.565, -15.032], [-4.144, 6.105, -14.265], [-1.407, 6.657, -14.186], [-0.245, 1.625, -14.171], [-3.388, 8.926, -14.174], [-6.144, 8.319, -14.162], [-6.935, 5.54, -14.157], [-2.21, 3.889, -14.132], [1.373, 7.246, -14.118], [3.336, 4.998, -14.114], [0.576, 4.436, -14.097], [-0.586, 9.458, -14.097], [-2.613, 5.551, -13.269], [-4.571, 7.71, -13.279], [-3.769, 10.54, -13.226], [-7.368, 7.143, -13.22], [2.937, 6.653, -13.204], [-3.363, 2.755, -13.174], [-1.858, 8.29, -13.181], [-0.651, 3.291, -13.162], [0.161, 6.118, -13.148], [-5.344, 5.142, -13.138], [2.194, 3.81, -13.067], [-4.764, 6.516, -11.732], [-7.77, 7.114, -11.359], [-0.63, 2.818, -11.333], [-0.037, 6.381, -11.294], [-2.3, 7.617, -11.291], [-6.04, 9.684, -11.203], [-6.006, 7.768, -10.946], [-2.948, 2.404, -10.378], [-4.142, 11.082, -9.968], [-4.363, 4.775, -9.698], [0.555, 4.482, -9.688], [-2.177, 9.481, -9.527], [-6.497, 7.897, -7.73], [-2.137, 1.573, -7.663], [-8.561, 6.216, -7.582], [-2.134, 7.658, -7.574], [0.093, 6.13, -7.544], [-4.421, 6.287, -7.457], [-4.336, 4.599, -5.42], [-4.336, 10.731, -5.42], [0.0, 4.599, -5.42], [-2.168, 9.198, -5.42], [-6.504, 9.198, -5.42], [-2.168, 3.066, -5.42], [-2.168, 7.665, -3.252], [-6.504, 7.665, -3.252], [-2.168, 1.533, -3.252], [-4.336, 6.132, -3.252], [-4.336, 12.264, -3.252], [0.0, 6.132, -3.252], [-4.336, 4.599, -1.084], [-4.336, 10.731, -1.084], [0.0, 4.599, -1.084], [-2.168, 9.198, -1.084], [-6.504, 9.198, -1.084], [-2.168, 3.066, -1.084], [-2.168, 7.665, 1.084], [-6.504, 7.665, 1.084], [-2.168, 1.533, 1.084], [-4.336, 6.132, 1.084], [4.336, 6.132, 1.084], [0.0, 6.132, 1.084], [-4.336, 4.599, 3.252], [-4.336, 10.731, 3.252], [0.0, 4.599, 3.252], [-2.168, 9.198, 3.252], [-6.504, 9.198, 3.252], [-2.168, 3.066, 3.252], [-2.168, 7.665, 5.42], [-6.504, 7.665, 5.42], [-2.168, 1.533, 5.42], [-4.336, 6.132, 5.42], [4.336, 6.132, 5.42], [0.0, 6.132, 5.42], [-2.185, 3.15, 7.527], [-4.31, 10.668, 7.543], [2.15, 3.069, 7.601], [-0.007, 4.654, 7.614], [-4.37, 4.624, 7.63], [-2.149, 9.088, 7.682], [-0.146, 6.441, 9.631], [-2.121, 1.539, 9.642], [-8.608, 6.099, 9.67], [-6.412, 7.576, 9.713], [-4.164, 6.032, 9.958], [-2.264, 7.924, 10.039], [-0.053, 4.713, 11.668], [2.033, 3.152, 11.711], [-2.227, 3.189, 11.736], [-4.556, 10.849, 12.023], [-4.558, 4.326, 12.036], [-3.639, 7.703, 12.959], [-1.315, 1.059, 13.297], [-7.153, 7.376, 13.444], [-3.872, 6.118, 13.825], [-3.417, 9.231, 13.879], [0.471, 5.313, 14.148], [-2.029, 9.305, 15.213], [0.151, 6.836, 15.267], [1.976, 4.822, 15.323], [-5.303, 5.954, 15.344], [-0.624, 4.254, 15.351], [-3.407, 3.708, 15.364], [-2.697, 6.425, 15.371], [-4.601, 8.772, 15.367], [1.331, 1.973, 15.369], [-1.441, 1.401, 15.378], [-3.84, 11.483, 15.376], [-0.293, 8.686, 16.206], [-6.616, 4.802, 16.288], [-1.868, 3.092, 16.323], [-5.019, 10.365, 16.331], [-1.095, 5.843, 16.347], [-5.766, 7.559, 16.347], [-3.069, 8.12, 16.35], [0.129, 0.833, 16.36], [1.692, 6.417, 16.369], [0.893, 3.641, 16.369], [-3.835, 5.298, 16.398], [-1.482, 7.52, 17.218], [1.312, 8.069, 17.251], [-3.457, 9.806, 17.248], [-5.081, 4.197, 17.255], [-6.956, 6.422, 17.255], [-0.289, 2.498, 17.27], [-6.205, 9.203, 17.272], [3.256, 5.859, 17.277], [0.483, 5.29, 17.286], [-2.258, 4.708, 17.281], [-4.227, 6.992, 17.293], [-2.254, 4.73, 19.27], [1.3, 8.093, 19.261], [0.499, 5.3, 19.28], [-4.229, 7.002, 19.278], [-5.042, 4.199, 19.26], [-1.465, 7.542, 19.247], [-6.204, 9.212, 19.272], [-6.976, 6.426, 19.264], [-3.453, 9.795, 19.258], [-0.286, 2.512, 19.268], [3.261, 5.866, 19.277], [-2.256, 4.756, 21.259], [1.294, 8.105, 21.258], [0.508, 5.314, 21.266], [-4.231, 6.996, 21.267], [-5.016, 4.203, 21.255], [-1.465, 7.549, 21.245], [-6.199, 9.221, 21.271], [-6.99, 6.434, 21.261], [-3.444, 9.777, 21.257], [-0.282, 2.525, 21.266], [3.261, 5.872, 21.27], [-0.688, 4.176, 22.192], [-1.477, 1.39, 22.196], [2.071, 4.735, 22.206], [-2.659, 6.41, 22.18], [-3.45, 3.621, 22.188], [0.101, 6.968, 22.186], [-4.632, 8.64, 22.201], [-5.42, 5.851, 22.19], [-1.871, 9.196, 22.186], [1.282, 1.948, 22.2], [-3.844, 11.424, 22.196], [0.879, 3.597, 23.134], [0.093, 0.808, 23.13], [-5.03, 10.29, 23.141], [-1.091, 5.829, 23.102], [-1.88, 3.041, 23.121], [1.666, 6.389, 23.134], [-3.057, 8.056, 23.121], [-3.849, 5.273, 23.107], [-0.305, 8.617, 23.122], [-5.821, 7.499, 23.135], [-6.609, 4.71, 23.119], [-3.867, 5.291, 25.092], [-0.296, 8.628, 25.128], [-1.07, 5.83, 25.082], [-5.818, 7.524, 25.135], [-6.621, 4.704, 25.112], [-3.059, 8.054, 25.119], [0.902, 3.6, 25.13], [0.092, 0.806, 25.126], [-5.034, 10.288, 25.148], [-1.874, 3.023, 25.114], [1.672, 6.418, 25.134]]}, "structure_relaxed_in_r2scan": {"lattice_angstrom": [[4.336, 6.132, 0.0], [-8.672, 6.132, 0.0], [1.893, -1.388, 42.196]], "species": ["O", "O", "O", "O", "O", "O", "O", "O", "O", "O", "O", "Co", "Co", "Co", "Co", "Co", "Co", "Co", "Co", "Co", "Co", "Co", "O", "O", "O", "O", "O", "O", "O", "O", "O", "O", "O", "Ga", "Ga", "Ga", "Ga", "Sb", "Ga", "O", "Sb", "Sb", "Sb", "Sb", "Ga", "Sb", "Sb", "Ga", "Sb", "Ga", "Ga", "Sb", "Sb", "Sb", "Ga", "Ga", "Ga", "Sb", "Sb", "Sb", "Ga", "Ga", "Ga", "Sb", "Sb", "Sb", "Ga", "Ga", "Ga", "Sb", "Sb", "Sb", "Ga", "Ga", "Ga", "Sb", "Sb", "Sb", "Ga", "Ga", "Ga", "Sb", "Sb", "Sb", "Ga", "Ga", "Ga", "Ga", "Sb", "Ga", "Sb", "Sb", "Ga", "Ga", "Sb", "Ga", "Sb", "Ga", "Sb", "Sb", "Ga", "Ga", "Sb", "Sb", "O", "Sb", "Sb", "Ga", "Ga", "Ga", "O", "O", "O", "O", "O", "O", "O", "O", "O", "O", "O", "Ga", "Co", "Co", "Co", "Co", "Co", "Co", "Co", "Co", "Co", "Co", "O", "O", "O", "O", "O", "O", "O", "O", "O", "O", "O", "Pd", "Pd", "Pd", "Pd", "Pd", "Pd", "Pd", "Pd", "Pd", "Pd", "Pd", "O", "O", "O", "O", "O", "O", "O", "O", "O", "O", "O", "Co", "Co", "Co", "Co", "Co", "Co", "Co", "Co", "Co", "Co", "Co", "O", "O", "O", "O", "O", "O", "O", "O", "O", "O", "O", "Pd", "Pd", "Pd", "Pd", "Pd", "Pd", "Pd", "Pd", "Pd", "Pd", "Pd"], "cartesian_positions_angstrom": [[-2.941, 7.244, -15.15], [-5.77, 6.705, -15.132], [-8.52, 6.11, -15.101], [-1.792, 2.224, -15.084], [-3.767, 4.426, -15.1], [-4.96, 9.466, -15.084], [-0.964, 5.01, -15.071], [0.964, 2.818, -15.052], [-0.211, 7.844, -15.066], [-2.162, 10.043, -15.068], [1.744, 5.559, -15.042], [-4.148, 6.106, -14.268], [-1.411, 6.66, -14.195], [-0.247, 1.626, -14.174], [-3.386, 8.924, -14.188], [-6.14, 8.32, -14.162], [-6.936, 5.541, -14.166], [-2.21, 3.89, -14.152], [1.374, 7.248, -14.133], [3.336, 4.997, -14.123], [0.574, 4.44, -14.091], [-0.582, 9.463, -14.106], [-2.614, 5.552, -13.281], [-4.569, 7.705, -13.285], [-3.768, 10.536, -13.224], [-7.362, 7.148, -13.229], [2.934, 6.653, -13.206], [-3.37, 2.764, -13.19], [-1.85, 8.296, -13.2], [-0.654, 3.298, -13.163], [0.157, 6.132, -13.155], [-5.336, 5.14, -13.148], [2.195, 3.809, -13.067], [-4.72, 6.52, -11.695], [-7.753, 7.136, -11.342], [-0.632, 2.822, -11.314], [-0.019, 6.431, -11.291], [-2.304, 7.647, -11.287], [-6.019, 9.702, -11.194], [-5.982, 7.789, -10.975], [-2.94, 2.425, -10.309], [-4.122, 11.106, -9.985], [-4.384, 4.772, -9.672], [0.571, 4.515, -9.709], [-2.186, 9.499, -9.514], [-6.5, 7.873, -7.731], [-2.151, 1.56, -7.645], [-8.582, 6.198, -7.594], [-2.143, 7.666, -7.579], [0.073, 6.126, -7.546], [-4.408, 6.278, -7.445], [-4.336, 4.599, -5.42], [-4.336, 10.731, -5.42], [0.0, 4.599, -5.42], [-2.168, 9.198, -5.42], [-6.504, 9.198, -5.42], [-2.168, 3.066, -5.42], [-2.168, 7.665, -3.252], [-6.504, 7.665, -3.252], [-2.168, 1.533, -3.252], [-4.336, 6.132, -3.252], [-4.336, 12.264, -3.252], [0.0, 6.132, -3.252], [-4.336, 4.599, -1.084], [-4.336, 10.731, -1.084], [0.0, 4.599, -1.084], [-2.168, 9.198, -1.084], [-6.504, 9.198, -1.084], [-2.168, 3.066, -1.084], [-2.168, 7.665, 1.084], [-6.504, 7.665, 1.084], [-2.168, 1.533, 1.084], [-4.336, 6.132, 1.084], [4.336, 6.132, 1.084], [0.0, 6.132, 1.084], [-4.336, 4.599, 3.252], [-4.336, 10.731, 3.252], [0.0, 4.599, 3.252], [-2.168, 9.198, 3.252], [-6.504, 9.198, 3.252], [-2.168, 3.066, 3.252], [-2.168, 7.665, 5.42], [-6.504, 7.665, 5.42], [-2.168, 1.533, 5.42], [-4.336, 6.132, 5.42], [4.336, 6.132, 5.42], [0.0, 6.132, 5.42], [-2.183, 3.157, 7.519], [-4.317, 10.673, 7.56], [2.149, 3.064, 7.589], [-0.002, 4.659, 7.624], [-4.382, 4.62, 7.634], [-2.163, 9.091, 7.66], [-0.16, 6.471, 9.609], [-2.134, 1.559, 9.663], [-8.614, 6.122, 9.682], [-6.409, 7.593, 9.719], [-4.184, 6.032, 9.928], [-2.302, 7.924, 10.018], [-0.085, 4.733, 11.646], [2.01, 3.198, 11.703], [-2.274, 3.238, 11.723], [-4.554, 10.83, 12.04], [-4.606, 4.343, 12.047], [-3.606, 7.673, 12.972], [-1.288, 1.114, 13.262], [-7.094, 7.391, 13.394], [-3.864, 6.094, 13.823], [-3.397, 9.222, 13.852], [0.456, 5.304, 14.114], [-2.028, 9.287, 15.231], [0.152, 6.827, 15.268], [1.974, 4.814, 15.303], [-5.301, 5.936, 15.353], [-0.62, 4.244, 15.342], [-3.395, 3.706, 15.361], [-2.695, 6.416, 15.377], [-4.59, 8.76, 15.365], [1.336, 1.945, 15.356], [-1.428, 1.36, 15.337], [-3.838, 11.468, 15.389], [-0.294, 8.669, 16.165], [-6.611, 4.788, 16.298], [-1.864, 3.083, 16.305], [-5.014, 10.35, 16.334], [-1.09, 5.832, 16.349], [-5.763, 7.543, 16.346], [-3.07, 8.109, 16.353], [0.136, 0.812, 16.354], [1.694, 6.4, 16.357], [0.897, 3.625, 16.353], [-3.83, 5.285, 16.401], [-1.472, 7.515, 17.217], [1.316, 8.057, 17.236], [-3.456, 9.794, 17.262], [-5.074, 4.176, 17.256], [-6.955, 6.409, 17.262], [-0.284, 2.483, 17.253], [-6.207, 9.19, 17.264], [3.256, 5.845, 17.276], [0.49, 5.278, 17.284], [-2.249, 4.691, 17.285], [-4.226, 6.981, 17.3], [-2.249, 4.719, 19.272], [1.313, 8.082, 19.252], [0.5, 5.295, 19.276], [-4.231, 6.998, 19.283], [-5.044, 4.202, 19.26], [-1.472, 7.531, 19.247], [-6.205, 9.206, 19.268], [-6.975, 6.422, 19.268], [-3.454, 9.788, 19.265], [-0.281, 2.506, 19.258], [3.26, 5.86, 19.275], [-2.256, 4.756, 21.253], [1.294, 8.103, 21.248], [0.509, 5.314, 21.261], [-4.232, 6.996, 21.266], [-5.018, 4.203, 21.251], [-1.465, 7.55, 21.242], [-6.198, 9.221, 21.266], [-6.99, 6.433, 21.261], [-3.444, 9.777, 21.259], [-0.281, 2.524, 21.255], [3.262, 5.871, 21.265], [-0.686, 4.178, 22.186], [-1.476, 1.391, 22.19], [2.073, 4.737, 22.202], [-2.658, 6.411, 22.18], [-3.449, 3.621, 22.183], [0.103, 6.969, 22.183], [-4.631, 8.641, 22.202], [-5.419, 5.852, 22.191], [-1.87, 9.197, 22.186], [1.283, 1.949, 22.198], [-3.842, 11.425, 22.197], [0.88, 3.6, 23.131], [0.092, 0.811, 23.129], [-5.031, 10.291, 23.143], [-1.089, 5.83, 23.1], [-1.878, 3.043, 23.116], [1.668, 6.392, 23.131], [-3.056, 8.058, 23.123], [-3.848, 5.274, 23.108], [-0.303, 8.618, 23.121], [-5.821, 7.503, 23.138], [-6.608, 4.712, 23.121], [-3.868, 5.302, 25.094], [-0.295, 8.637, 25.126], [-1.066, 5.837, 25.083], [-5.818, 7.54, 25.141], [-6.621, 4.717, 25.114], [-3.058, 8.062, 25.12], [0.906, 3.61, 25.13], [0.097, 0.814, 25.126], [-5.035, 10.294, 25.15], [-1.875, 3.034, 25.109], [1.673, 6.432, 25.132]]}}, {"contact_face": "(0001)", "contact_strains_percent": [5.8, -0.8], "area_angstrom2": 79.8, "formula": "Co33Ga40O69Pd22Sb37", "electron_barrier_eV": 0.65, "hole_barrier_eV": -0.11, "interface_energy_J_per_m2": -1.72, "depth_of_the_deepest_atom_whose_bonding_differs_from_the_bulks_angstrom": 4.1, "k_mesh": [4, 4, 1], "largest_force_eV_per_angstrom": 0.07, "relaxation_settled": true, "thickest_mixed_layer_angstrom": 1.1, "contact_atoms": 124, "contact_atoms_over_3.6_angstrom_from_the_semiconductors": 76, "structure_from_the_learned_potential": {"lattice_angstrom": [[4.336, 6.132, 0.0], [-8.672, 6.132, 0.0], [0.559, 3.501, 42.943]], "species": ["O", "O", "O", "O", "O", "O", "O", "O", "O", "O", "O", "Co", "Co", "Co", "Co", "Co", "Co", "Co", "Co", "Co", "Co", "Co", "O", "O", "O", "O", "O", "O", "O", "O", "O", "O", "O", "Ga", "Ga", "Ga", "Ga", "Ga", "Sb", "Sb", "O", "Sb", "Sb", "Ga", "Sb", "Ga", "Sb", "Ga", "Sb", "Ga", "Sb", "Ga", "Sb", "Sb", "Sb", "Ga", "Ga", "Ga", "Sb", "Sb", "Sb", "Ga", "Ga", "Ga", "Sb", "Sb", "Sb", "Ga", "Ga", "Ga", "Sb", "Sb", "Sb", "Ga", "Ga", "Ga", "Sb", "Sb", "Sb", "Ga", "Ga", "Ga", "Sb", "Sb", "Sb", "Ga", "Ga", "Ga", "Ga", "Ga", "Sb", "Sb", "Sb", "Ga", "Sb", "Ga", "Sb", "Ga", "Ga", "Sb", "Ga", "Sb", "Ga", "Ga", "Sb", "Sb", "O", "O", "Sb", "Ga", "Ga", "Sb", "Ga", "O", "O", "O", "O", "O", "O", "O", "O", "O", "O", "O", "Co", "Co", "Co", "Co", "Co", "Co", "Co", "Co", "Co", "Co", "Co", "O", "O", "O", "O", "O", "O", "O", "O", "O", "O", "O", "Pd", "Pd", "Pd", "Pd", "Pd", "Pd", "Pd", "Pd", "Pd", "Pd", "Pd", "O", "O", "O", "O", "O", "O", "O", "O", "O", "O", "O", "Co", "Co", "Co", "Co", "Co", "Co", "Co", "Co", "Co", "Co", "Co", "O", "O", "O", "O", "O", "O", "O", "O", "O", "O", "O", "Pd", "Pd", "Pd", "Pd", "Pd", "Pd", "Pd", "Pd", "Pd", "Pd", "Pd"], "cartesian_positions_angstrom": [[-0.62, 7.74, -15.582], [2.189, 6.591, -15.574], [-2.553, 3.29, -15.574], [-0.205, 4.954, -15.545], [0.218, 2.153, -15.524], [-3.735, 11.619, -15.519], [-2.993, 6.057, -15.52], [-5.329, 4.387, -15.512], [-3.37, 8.841, -15.506], [2.539, 3.814, -15.494], [-5.728, 7.186, -15.486], [1.097, 7.898, -14.734], [-1.295, 6.227, -14.633], [-0.894, 3.469, -14.631], [-0.487, 0.627, -14.614], [1.518, 5.126, -14.599], [-1.696, 9.024, -14.597], [-6.402, 5.64, -14.582], [-3.598, 4.544, -14.59], [-4.029, 7.347, -14.573], [-6.798, 8.456, -14.562], [-4.42, 10.15, -14.564], [-1.577, 1.933, -13.713], [0.393, 6.452, -13.7], [-1.926, 4.735, -13.687], [3.18, 5.299, -13.672], [-2.734, 10.305, -13.654], [-2.35, 7.519, -13.665], [0.035, 9.123, -13.66], [0.766, 3.652, -13.614], [-7.491, 6.901, -13.594], [-4.663, 5.806, -13.594], [-5.109, 8.668, -13.571], [0.246, 7.784, -12.292], [0.341, 3.487, -11.792], [-7.274, 6.554, -11.729], [-4.662, 6.101, -11.707], [-5.189, 8.635, -11.641], [-1.601, 1.563, -11.515], [-2.051, 7.081, -11.352], [-7.028, 8.415, -11.235], [-4.213, 10.811, -10.154], [-0.384, 5.178, -9.873], [-2.229, 9.149, -9.634], [-4.445, 4.517, -9.617], [-2.172, 3.286, -9.552], [-6.502, 7.921, -7.791], [-8.493, 6.143, -7.645], [-2.05, 1.539, -7.571], [-4.535, 6.209, -7.532], [-2.252, 7.626, -7.495], [0.048, 6.28, -7.474], [-4.336, 4.599, -5.42], [-4.336, 10.731, -5.42], [0.0, 4.599, -5.42], [-2.168, 9.198, -5.42], [-6.504, 9.198, -5.42], [-2.168, 3.066, -5.42], [-2.168, 7.665, -3.252], [-6.504, 7.665, -3.252], [-2.168, 1.533, -3.252], [-4.336, 6.132, -3.252], [-4.336, 12.264, -3.252], [0.0, 6.132, -3.252], [-4.336, 4.599, -1.084], [-4.336, 10.731, -1.084], [0.0, 4.599, -1.084], [-2.168, 9.198, -1.084], [-6.504, 9.198, -1.084], [-2.168, 3.066, -1.084], [-2.168, 7.665, 1.084], [-6.504, 7.665, 1.084], [-2.168, 1.533, 1.084], [-4.336, 6.132, 1.084], [4.336, 6.132, 1.084], [0.0, 6.132, 1.084], [-4.336, 4.599, 3.252], [-4.336, 10.731, 3.252], [0.0, 4.599, 3.252], [-2.168, 9.198, 3.252], [-6.504, 9.198, 3.252], [-2.168, 3.066, 3.252], [-2.168, 7.665, 5.42], [-6.504, 7.665, 5.42], [-2.168, 1.533, 5.42], [-4.336, 6.132, 5.42], [4.336, 6.132, 5.42], [0.0, 6.132, 5.42], [-2.181, 9.21, 7.571], [-6.511, 9.199, 7.589], [-4.344, 10.741, 7.596], [-4.345, 4.594, 7.598], [0.009, 4.606, 7.601], [-2.157, 3.052, 7.608], [-2.165, 7.583, 9.657], [-4.408, 6.122, 9.78], [-2.142, 1.534, 9.788], [-4.309, 12.238, 9.804], [0.026, 6.102, 9.808], [-6.546, 7.722, 9.807], [-2.074, 3.423, 11.661], [-4.268, 10.539, 11.88], [2.02, 3.324, 11.897], [-2.22, 8.901, 11.922], [-4.419, 4.582, 11.968], [-0.026, 4.924, 12.162], [-2.412, 7.462, 13.197], [2.703, 6.685, 13.244], [-6.475, 7.549, 13.686], [-4.005, 6.567, 13.768], [-4.371, 12.204, 13.85], [-2.757, 2.017, 13.893], [-0.836, 7.012, 14.185], [-0.911, 5.627, 15.593], [-3.698, 6.6, 15.63], [-3.275, 3.765, 15.66], [-0.544, 2.707, 15.688], [-6.065, 4.962, 15.694], [-1.258, 8.246, 15.696], [-6.446, 7.781, 15.7], [4.224, 6.05, 15.711], [-4.103, 9.409, 15.704], [1.843, 4.402, 15.72], [1.52, 7.261, 15.75], [-1.6, 4.012, 16.589], [-2.413, 9.59, 16.598], [-4.389, 5.096, 16.608], [0.8, 5.685, 16.624], [1.138, 2.933, 16.631], [-5.162, 10.674, 16.642], [-4.737, 7.931, 16.64], [-7.09, 6.215, 16.664], [-1.99, 6.795, 16.673], [-1.162, 1.25, 16.687], [0.38, 8.484, 16.705], [0.09, 4.216, 17.529], [-2.677, 5.284, 17.537], [-3.432, 10.857, 17.564], [-3.079, 8.075, 17.558], [-5.044, 3.625, 17.558], [-5.414, 6.394, 17.562], [-5.816, 9.192, 17.575], [2.456, 5.852, 17.585], [0.5, 1.401, 17.59], [-2.228, 2.552, 17.59], [-0.312, 6.964, 17.594], [0.501, 1.398, 19.575], [0.114, 4.199, 19.544], [-2.659, 5.296, 19.538], [-5.414, 6.406, 19.558], [2.462, 5.856, 19.572], [-0.296, 6.973, 19.572], [-3.064, 8.086, 19.554], [-5.802, 9.2, 19.569], [-2.229, 2.533, 19.574], [-5.025, 3.63, 19.553], [-3.428, 10.869, 19.562], [0.509, 1.398, 21.571], [0.122, 4.188, 21.548], [-2.645, 5.308, 21.539], [-5.41, 6.423, 21.554], [2.483, 5.862, 21.571], [-0.275, 6.982, 21.56], [-3.043, 8.099, 21.552], [-5.798, 9.208, 21.567], [-2.245, 2.513, 21.561], [-5.013, 3.634, 21.549], [-3.439, 10.882, 21.563], [4.167, 6.031, 22.505], [-0.56, 2.686, 22.491], [-3.322, 3.804, 22.476], [-6.084, 4.918, 22.486], [1.804, 4.36, 22.497], [-0.955, 5.475, 22.477], [-3.718, 6.592, 22.477], [-6.476, 7.704, 22.497], [1.41, 7.147, 22.496], [-1.352, 8.265, 22.482], [-4.112, 9.378, 22.496], [-5.18, 10.661, 23.443], [-1.237, 1.189, 23.437], [0.338, 8.438, 23.413], [-2.421, 9.549, 23.422], [1.128, 2.858, 23.429], [-1.633, 3.976, 23.402], [-4.391, 5.089, 23.4], [-7.148, 6.202, 23.433], [0.73, 5.645, 23.424], [-2.027, 6.759, 23.4], [-4.784, 7.873, 23.426], [1.145, 2.853, 25.424], [0.76, 5.648, 25.422], [-2.011, 6.776, 25.384], [-4.782, 7.88, 25.428], [-1.241, 1.184, 25.438], [0.343, 8.443, 25.406], [-2.43, 9.552, 25.417], [-5.174, 10.677, 25.446], [-1.607, 3.964, 25.386], [-4.397, 5.097, 25.386], [-7.143, 6.2, 25.433]]}, "structure_relaxed_in_r2scan": {"lattice_angstrom": [[4.336, 6.132, 0.0], [-8.672, 6.132, 0.0], [0.593, 3.522, 42.997]], "species": ["O", "O", "O", "O", "O", "O", "O", "O", "O", "O", "O", "Co", "Co", "Co", "Co", "Co", "Co", "Co", "Co", "Co", "Co", "Co", "O", "O", "O", "O", "O", "O", "O", "O", "O", "O", "O", "Ga", "Ga", "Ga", "Ga", "Ga", "Sb", "Sb", "O", "Sb", "Sb", "Ga", "Sb", "Ga", "Sb", "Ga", "Sb", "Ga", "Sb", "Ga", "Sb", "Sb", "Sb", "Ga", "Ga", "Ga", "Sb", "Sb", "Sb", "Ga", "Ga", "Ga", "Sb", "Sb", "Sb", "Ga", "Ga", "Ga", "Sb", "Sb", "Sb", "Ga", "Ga", "Ga", "Sb", "Sb", "Sb", "Ga", "Ga", "Ga", "Sb", "Sb", "Sb", "Ga", "Ga", "Ga", "Ga", "Ga", "Sb", "Sb", "Sb", "Ga", "Sb", "Ga", "Sb", "Ga", "Ga", "Sb", "Ga", "Sb", "Ga", "Ga", "Sb", "Sb", "O", "O", "Sb", "Ga", "Ga", "Sb", "Ga", "O", "O", "O", "O", "O", "O", "O", "O", "O", "O", "O", "Co", "Co", "Co", "Co", "Co", "Co", "Co", "Co", "Co", "Co", "Co", "O", "O", "O", "O", "O", "O", "O", "O", "O", "O", "O", "Pd", "Pd", "Pd", "Pd", "Pd", "Pd", "Pd", "Pd", "Pd", "Pd", "Pd", "O", "O", "O", "O", "O", "O", "O", "O", "O", "O", "O", "Co", "Co", "Co", "Co", "Co", "Co", "Co", "Co", "Co", "Co", "Co", "O", "O", "O", "O", "O", "O", "O", "O", "O", "O", "O", "Pd", "Pd", "Pd", "Pd", "Pd", "Pd", "Pd", "Pd", "Pd", "Pd", "Pd"], "cartesian_positions_angstrom": [[-0.634, 7.731, -15.65], [2.173, 6.582, -15.643], [-2.57, 3.29, -15.638], [-0.211, 4.94, -15.608], [0.204, 2.146, -15.576], [-3.749, 11.607, -15.585], [-3.012, 6.042, -15.586], [-5.342, 4.392, -15.565], [-3.394, 8.83, -15.581], [2.515, 3.796, -15.554], [-5.76, 7.172, -15.531], [1.082, 7.894, -14.798], [-1.316, 6.222, -14.7], [-0.91, 3.469, -14.688], [-0.503, 0.616, -14.686], [1.504, 5.119, -14.659], [-1.722, 9.011, -14.671], [-6.425, 5.624, -14.619], [-3.613, 4.539, -14.639], [-4.036, 7.34, -14.635], [-6.815, 8.447, -14.604], [-4.437, 10.137, -14.631], [-1.592, 1.936, -13.779], [0.392, 6.446, -13.768], [-1.942, 4.725, -13.741], [3.169, 5.295, -13.723], [-2.758, 10.281, -13.705], [-2.362, 7.513, -13.751], [0.027, 9.102, -13.708], [0.756, 3.649, -13.646], [-7.531, 6.881, -13.638], [-4.665, 5.808, -13.613], [-5.129, 8.658, -13.625], [0.167, 7.743, -12.374], [0.412, 3.519, -11.802], [-7.847, 6.586, -11.786], [-4.363, 6.176, -11.765], [-5.197, 8.505, -11.694], [-1.65, 1.683, -11.624], [-1.882, 6.958, -11.154], [-7.049, 8.301, -11.322], [-4.208, 10.687, -10.156], [-0.211, 5.108, -9.766], [-2.184, 9.088, -9.599], [-4.462, 4.565, -9.672], [-2.16, 3.361, -9.516], [-6.494, 7.919, -7.811], [-8.475, 6.122, -7.655], [-2.022, 1.539, -7.587], [-4.514, 6.202, -7.53], [-2.235, 7.626, -7.45], [0.071, 6.32, -7.404], [-4.336, 4.599, -5.42], [-4.336, 10.731, -5.42], [0.0, 4.599, -5.42], [-2.168, 9.198, -5.42], [-6.504, 9.198, -5.42], [-2.168, 3.066, -5.42], [-2.168, 7.665, -3.252], [-6.504, 7.665, -3.252], [-2.168, 1.533, -3.252], [-4.336, 6.132, -3.252], [-4.336, 12.264, -3.252], [0.0, 6.132, -3.252], [-4.336, 4.599, -1.084], [-4.336, 10.731, -1.084], [0.0, 4.599, -1.084], [-2.168, 9.198, -1.084], [-6.504, 9.198, -1.084], [-2.168, 3.066, -1.084], [-2.168, 7.665, 1.084], [-6.504, 7.665, 1.084], [-2.168, 1.533, 1.084], [-4.336, 6.132, 1.084], [4.336, 6.132, 1.084], [0.0, 6.132, 1.084], [-4.336, 4.599, 3.252], [-4.336, 10.731, 3.252], [0.0, 4.599, 3.252], [-2.168, 9.198, 3.252], [-6.504, 9.198, 3.252], [-2.168, 3.066, 3.252], [-2.168, 7.665, 5.42], [-6.504, 7.665, 5.42], [-2.168, 1.533, 5.42], [-4.336, 6.132, 5.42], [4.336, 6.132, 5.42], [0.0, 6.132, 5.42], [-2.189, 9.209, 7.57], [-6.51, 9.191, 7.592], [-4.349, 10.741, 7.588], [-4.345, 4.596, 7.602], [0.013, 4.604, 7.593], [-2.153, 3.051, 7.611], [-2.164, 7.583, 9.659], [-4.416, 6.125, 9.779], [-2.13, 1.524, 9.793], [-4.294, 12.223, 9.794], [0.026, 6.106, 9.78], [-6.545, 7.729, 9.819], [-2.07, 3.429, 11.636], [-4.285, 10.523, 11.852], [2.008, 3.331, 11.897], [-2.218, 8.904, 11.919], [-4.415, 4.575, 11.965], [-0.032, 4.94, 12.133], [-2.432, 7.466, 13.188], [2.66, 6.647, 13.241], [-6.492, 7.553, 13.677], [-4.023, 6.565, 13.753], [-4.392, 12.176, 13.827], [-2.783, 1.982, 13.862], [-0.852, 6.998, 14.15], [-0.922, 5.628, 15.58], [-3.704, 6.599, 15.621], [-3.274, 3.761, 15.658], [-0.546, 2.708, 15.688], [-6.07, 4.952, 15.684], [-1.259, 8.238, 15.679], [-6.452, 7.776, 15.704], [4.216, 6.053, 15.701], [-4.104, 9.408, 15.693], [1.839, 4.396, 15.705], [1.522, 7.27, 15.743], [-1.604, 4.013, 16.587], [-2.415, 9.587, 16.6], [-4.392, 5.09, 16.604], [0.799, 5.68, 16.62], [1.139, 2.935, 16.638], [-5.163, 10.671, 16.643], [-4.739, 7.933, 16.638], [-7.092, 6.211, 16.659], [-1.989, 6.795, 16.662], [-1.165, 1.254, 16.687], [0.382, 8.485, 16.699], [0.086, 4.222, 17.538], [-2.68, 5.284, 17.534], [-3.434, 10.855, 17.567], [-3.076, 8.072, 17.558], [-5.048, 3.621, 17.559], [-5.417, 6.394, 17.557], [-5.814, 9.192, 17.58], [2.451, 5.853, 17.583], [0.503, 1.398, 17.587], [-2.228, 2.556, 17.595], [-0.311, 6.961, 17.587], [0.5, 1.401, 19.567], [0.114, 4.206, 19.542], [-2.66, 5.298, 19.531], [-5.416, 6.407, 19.548], [2.458, 5.857, 19.567], [-0.298, 6.974, 19.563], [-3.065, 8.088, 19.549], [-5.798, 9.204, 19.565], [-2.228, 2.537, 19.571], [-5.023, 3.631, 19.548], [-3.428, 10.871, 19.558], [0.51, 1.401, 21.564], [0.124, 4.19, 21.544], [-2.644, 5.311, 21.53], [-5.408, 6.427, 21.546], [2.484, 5.865, 21.566], [-0.273, 6.984, 21.552], [-3.042, 8.103, 21.546], [-5.796, 9.212, 21.563], [-2.242, 2.514, 21.557], [-5.012, 3.636, 21.542], [-3.439, 10.885, 21.558], [4.172, 6.036, 22.501], [-0.556, 2.69, 22.488], [-3.318, 3.809, 22.469], [-6.08, 4.923, 22.48], [1.808, 4.364, 22.496], [-0.951, 5.48, 22.471], [-3.714, 6.597, 22.471], [-6.471, 7.709, 22.493], [1.414, 7.151, 22.492], [-1.347, 8.27, 22.477], [-4.109, 9.383, 22.494], [-5.176, 10.666, 23.444], [-1.233, 1.193, 23.436], [0.342, 8.444, 23.41], [-2.416, 9.554, 23.418], [1.132, 2.862, 23.426], [-1.628, 3.983, 23.397], [-4.386, 5.094, 23.393], [-7.143, 6.206, 23.427], [0.734, 5.65, 23.424], [-2.022, 6.764, 23.396], [-4.779, 7.877, 23.426], [1.158, 2.863, 25.419], [0.772, 5.658, 25.422], [-1.998, 6.789, 25.378], [-4.77, 7.899, 25.429], [-1.238, 1.19, 25.435], [0.359, 8.449, 25.401], [-2.423, 9.559, 25.412], [-5.174, 10.686, 25.451], [-1.598, 3.974, 25.377], [-4.382, 5.106, 25.377], [-7.136, 6.21, 25.422]]}}], "notes_on_the_results": {"notes": ["at hole barriers under −0.07 eV the Fermi level is inside r²SCAN's own valence band, whose holes may hold the barrier up", "in 1 of its 3 cells the two crystals have mixed, so the interface isn't abrupt: the barrier there is that of the mixed layer found, and not of the contact's own crystal and face, and the interface energy includes the heat of that reaction, as far as this thin cell and short search let it go", "the search could add or remove atoms at the chemical potentials given, as if from a reservoir, and the interface energy includes what that gained; had the two crystals been their only source, with pure elements left over, the same cells would give 0.35 J/m², or less if those elements reacted in turn", "the calculated gap is 0.2 to 0.4 eV narrower than the measured one"]}, "run_times": ["structure search with the learned potential PET-MAD, 3 runs (198 to 268 atoms): 893 to 1,085 s each on 16 vCPUs (AMD EPYC, Intel Xeon).", "r²SCAN relaxation in our DFT code (268 atoms): 411 s on 60 vCPUs (AMD EPYC).", "r²SCAN single point in our DFT code (268 atoms): 1,435 s on 60 vCPUs (Intel Xeon).", "r²SCAN relaxation in our DFT code, 2 runs (198 to 201 atoms): 535 to 801 s each on 16 vCPUs (AMD EPYC).", "r²SCAN single point in our DFT code, 2 runs (198 to 201 atoms): 381 to 474 s each on 60 vCPUs (AMD EPYC, Intel Xeon)."]}